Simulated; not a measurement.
{"formula": "CdZnSe2", "space_group": "R3m", "property": "barrier to an atom's migration", "of": {"atom": "Se", "mechanism": "interstitial", "path": "the easiest"}, "method": {"name": "r²SCAN+rVV10 in a supercell, on paths from nudged elastic bands in the learned potential PET-MAD", "program": "The DFT code, with UPET 0.3.1 and ASE 3.30 for the paths", "known_error": "For insulators' own interstitials we have compared only four barriers with measurements, and plain r²SCAN was 0.2 to 0.4 eV too low for F in three fluorites, and 0.06 for Ag in AgBr."}, "notes": ["The barrier is the least energy, above the lowest form of one isolated interstitial, at which the hops that were found join into an endless path. The energy to make the interstitial, its binding to other defects, and zero-point motion are left out.", "The supercell has 64 atoms and repeats every 11.7 Å, with the crystal's lattice held. The supercell is neutral, but its interstitial may pass charge to the crystal's bands, and a real one may be charged.", "The potential's own figures, the hops' lengths, the neighbours at the saddle and the size corrections come from structures that the learned potential PET-MAD relaxed and DFT didn't. The potential was trained on r²SCAN.", "Each energy has its own size correction, for the strain between the defect and its periodic copies, which the potential finds in a cell of 256 atoms.", "For such a defect a potential can be much farther from DFT than for a simple ion in a salt.", "An element's sites are numbered in the order in which the structure lists them.", "The search follows a limited number of forms and hops, and can miss a lower path.", "Fixed settings of the search for hops, unless a run says otherwise: BFGS relaxes the defect's forms to 0.015 eV/Å or for 150 steps, whichever comes first. Each hop is first relaxed halfway along, in up to 5 of the roomiest ways past the atoms in between. Only hops that may bear on a barrier, and a few more, get a band, by one of those ways. Another way gets one only if its middle lies below that band's top, so a lower way can be missed. A band starts with 5 to 9 images between its ends, and has springs of 1 eV/Å² and the improved tangent. FIRE moves it to 0.3 eV/Å or for 25 steps, and then, with its top image climbing and looser limits for the others, to 0.04 eV/Å or for 80 steps. A band that passes a resting place is split there. A top image that hasn't settled is then moved on its own, by BFGS. A hop is given up if its ends relax to other places, if over 0.12 eV/Å is left on its top image, or if an atom jumps over 2.2 Å between images. In a larger cell BFGS relaxes each form and saddle to 0.01 eV/Å or for 110 steps, with a saddle kept from moving along its unstable mode, or along its band if none is found. It counts as lost there if its fastest atom's distance to one of its 4 nearest neighbours changes by over 0.3 Å. Any band still running 120 minutes into the search is stopped, and so is any relaxation at 180 minutes.", "Fixed settings of the denser bands in PET-MAD: up to 12 hops that still have no saddle, and may decide the easiest path or the barrier that was asked for, get such bands from two starts, and keep the lower. Those have 7 to 35 images between their ends, whatever number the run has set, and springs of 5 eV/Å². FIRE moves them whole for up to 250 steps, and only then do their top images climb, by BFGS. They are given up 220 minutes into the search, and in this potential the search's other two limits on time are 180 minutes longer than usual.", "Fixed settings of DFT's correction of a hop: it takes up to 10 quasi-Newton steps, which start from the potential's force constants and move no atom over 0.2 Å. They end once the next is predicted to change the energy by under 0.02 eV, or 0.06 after the last that is allowed, and that change is added. A saddle whose first forces reach 0.15 eV/Å (rms) is also tested by a step off it, if any step is left.", "The remaining notes are on the crystal's structure and ground state.", "The gap in r²SCAN+rVV10 is typically 20 to 30% too narrow, by our tests."], "values": {"barrier_eV": 0.06, "path_crosses_the_crystal": "in the ab plane", "hops_calculated_in_DFT": [{"between": "form A and form A", "atoms_move_by_Å": [1.75, 1.37, 1.22], "saddle_above_the_lowest_form_eV": 0.06}], "neighbours_of_the_atom_that_moves_farthest": {"at_the_limiting_saddle": "1 Zn at 2.29 Å and 2 Cd at 3.18 to 3.23 Å", "nearest_other_atom_there": "Se at 2.60 Å", "nearest_Zn_there_had_they_not_moved": "1.66 Å"}, "size_correction_in_the_barrier_eV": -0.02, "by_the_learned_potential_alone": {"barrier_eV": 0.18, "energies_along_the_limiting_hop_without_size_correction_eV": [0.0, 0.03, 0.12, 0.19, 0.17, 0.09, 0.0], "limiting_hop_bows_by_Å": 0.2}}, "structure": {"cell": {"a": 4.135, "c": 20.51}, "sites": [["Cd", "3a", 0, 0, 0], ["Zn", "3a", 0, 0, 0.4974], ["Se", "3a", 0, 0, 0.1282], ["Se", "3a", 0, 0, 0.6161]], "relaxed_in": "r²SCAN+rVV10", "starting_structure": "a calculated one from the Materials Project"}, "ground_state": {"method": "r²SCAN+rVV10", "program": "dft", "energy_above_hull_meV_per_atom": 27, "magnetic_order": "none"}, "notes_on_the_results": {"notes": ["As the potential relaxes it, without DFT, the interstitial can rest in several forms. Form A is a pair of Se atoms 2.41 Å apart, in place of one on a site of Se1. Form B, which is 0.23 eV higher, is a pair of Se atoms 2.34 Å apart, in place of one on a site of Se1. Form C, which is 0.57 eV higher, is a pair of Se atoms 2.42 Å apart, in place of one on a site of Se2.", "For the interstitial and the saddle, DFT's energy is that of a structure which the potential relaxed and DFT didn't, since DFT's forces on it were already small. The path that was followed crosses the crystal along a, or along a like direction in a separate row. With other hops, which only the potential followed here and puts no higher than the limiting one, a path crosses the crystal in the ab plane.", "The interstitial and the saddle were both started with a spin, and ended with none.", "On the potential's interstitial and saddle, r²SCAN+rVV10 found forces of 0.05 eV/Å (rms), for which the change from relaxing, under 0.02 eV, was only estimated.", "Of 40 candidate hops, the potential has a finished band for 24. The search dropped 15 of the 40 beforehand, for lying over about 5 eV halfway or for sliding to another resting place. With no correction for the cell's size, it has the limiting hop's top at 0.19 eV. The lowest hops that this calculation left to the potential are one from form A to form A, of 1.77 Å, with its top at 0.19 eV; one from form A to form B, of 1.38 Å along ⟨2 −1 1⟩, at 0.32 eV; one from form B to form B, of 1.27 Å along a, at 0.37 eV.", "Joining hops into one network in all three directions takes 0.80 eV, by a calculation that rests partly on structures which only the potential relaxed.", "In the supercell the potential has 0.19 eV for the saddle that limits its own easiest path, and on the same structures, with no atom moved, a second potential, PET-OMat, has 0.11 eV.", "The remaining notes are on the crystal's structure and ground state.", "Another structure of this formula, one built by analogy in space group I-42d, lies 23 meV per atom below the crystal."]}, "run_times": {"this_property": ["The learned potential PET-MAD, relaxations and nudged elastic bands for an interstitial's hops, then single points of the smaller cell in PET-OMat (65 atoms, at least 24 paths, minima and saddles relaxed again with 257 atoms): 49 min on 16 vCPUs (AMD EPYC).", "The learned potential PET-MAD, finite-difference Hessian to precondition DFT's steps, 2 runs (65 atoms): 42 to 43 s each on 4 vCPUs (AMD EPYC).", "r²SCAN+rVV10 single point, 2 runs (65 atoms, 1 k-point, spin-polarised): 23 to 25 s each on 16 vCPUs (AMD EPYC).", "Together these used 13 vCPU-hours."]}}